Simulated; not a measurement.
{"formula": "La2Ru", "space_group": "Pnma", "property": "Bader charges", "method": {"name": "r²SCAN, with Bader's analysis of the density", "program": "our DFT code", "known_error": "In our tests on over 100 crystals, our DFT code's and VASP's mean charges of an element differed by 0.01 e in the median, and by about 0.3 e at most, in perchlorates, where our DFT code's match a calculation with all the electrons."}, "notes": ["A Bader charge is not an oxidation state: in a salt it's usually smaller, and in an alloy it also counts how the atoms share the space.", "Our own script averages the atoms' charges, and gives any maximum of the density on a bond between two like atoms of a non-metal or metalloid to those atoms.", "Electrons between the atoms, as in an electride, count as an atom's unless the density has a maximum there."], "caution": "The crystal's structure or ground state is in some doubt; see the notes after the results.", "structure": {"cell": {"a": 13.467, "b": 4.231, "c": 6.746}, "sites": [["La", "4c", 0.0142, 0.25, 0.2373], ["La", "4c", 0.2415, 0.25, 0.9066], ["Ru", "4c", 0.3647, 0.25, 0.593]], "relaxed_in": "r²SCAN", "starting_structure": "a calculated one from the Alexandria database"}, "values": {"mean_charges_e": {"La": 0.94, "Ru": -1.89}, "mean_basin_volumes_Å3": {"La": 31.3, "Ru": 33.6}}, "ground_state": {"method": "r²SCAN", "program": "our DFT code", "energy_above_hull_meV_per_atom": 37, "magnetic_order": "none"}, "notes_on_the_results": {"notes": ["The remaining notes are on the crystal's structure and ground state.", "The crystal's relaxation moved far from the starting structure.", "The crystal lies 37 meV per atom above another structure of this formula, one from OQMD in space group Pnma too but with its atoms arranged differently."]}, "run_times": {"this_property": ["Our DFT code, r²SCAN single point with Bader charges (12 atoms, 240 k-points): 38 s on 16 vCPUs (Intel Xeon)."]}}